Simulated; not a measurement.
{"formula": "V2NiGe", "space_group": "P4/mmm", "property": "altermagnetism and spin splitting", "method": {"name": "r²SCAN", "program": "dft", "known_error": "Its classing of a given order agreed with a second analysis for all 137 antiferromagnets in our tests, so it is as sure as the calculated order and structure."}, "notes": ["In the calculated order, spins are opposed in all of the V–V pairs at 2.53 Å and in none at 3.57 Å. The real crystal's pattern can be another.", "The remaining notes are on the crystal's structure and ground state.", "r²SCAN can give a metal moments that are too large, or that the real one lacks, and can choose the wrong order."], "caution": "Some of these results are doubtful; see the notes after them.", "structure": {"cell": {"a": 3.573, "c": 4.003}, "sites": [["V", "2e", 0, 0.5, 0.5], ["Ni", "1a", 0, 0, 0], ["Ge", "1c", 0.5, 0.5, 0]], "relaxed_in": "r²SCAN", "starting_structure": "a calculated one from the Alexandria database"}, "values": {"is_altermagnet": false, "largest_spin_moment_within_a_sphere_μB": 1.13, "best_other_order_less_best_altermagnet_meV_per_magnetic_atom": -2.5}, "ground_state": {"method": "r²SCAN", "program": "dft", "energy_above_hull_meV_per_atom": 16, "magnetic_order": "antiferromagnetic"}, "notes_on_the_results": {"notes": ["It isn't an altermagnet, since a translation takes one spin's atoms to the other's, which makes the two spins' bands the same at every k-point. Of the orders that were searched, the best altermagnet lies within 4 meV per V of it, which is too close to rank."]}}